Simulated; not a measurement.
{"formula": "Sr2MnPdO6", "space_group": "R-3", "property": "band gap", "method": {"name": "HSE06, without phonons or spin–orbit coupling", "program": "dft", "known_error": "In our tests on 44 magnetic insulators of 3d metals, HSE06 missed the measured gap, mostly an edge of absorption, by 0.7 eV on average, and was usually too wide."}, "notes": ["The least direct gap is taken within one spin.", "HSE06's band edges were sought on its k-mesh, at points where the ground state's bands lie at or near their edges, and where its own levels pointed to a narrower gap. So a place that symmetry doesn't fix is usually taken from those bands, and is only rough.", "HSE06 can hold up moments and open a false gap in a compound that is really a metal, as many with one d electron or a mixed valence are.", "Coordinates of k are in the reciprocal axes of the conventional cell.", "The remaining notes are on the crystal's structure and ground state.", "r²SCAN+U can choose the wrong magnetic order, or give one to a crystal that really has none."], "structure": {"cell": {"a": 5.54, "c": 13.202}, "sites": [["Sr", "6c", 0, 0, 0.2501], ["Mn", "3a", 0, 0, 0], ["Pd", "3b", 0, 0, 0.5], ["O", "18f", 0.0092, 0.4493, 0.7482]], "relaxed_in": "r²SCAN+U (U = 1.7 eV on Mn)", "starting_structure": "a calculated one from the Alexandria database"}, "values": {"band_gap_eV": 0.92, "gap_type": "between opposite spins", "valence_top_at": "near k = (0.15, 0.36, 0.97)", "conduction_bottom_at": "zone-boundary point k = (0, 0.5, 1)", "least_direct_gap_eV": 1.08, "least_direct_gap_at": "zone-boundary point k = (0, 0.5, 1)", "sizes_of_the_largest_moments_within_atomic_spheres_μB": {"Mn": 2.65}}, "ground_state": {"method": "r²SCAN+U", "program": "dft", "energy_above_hull_meV_per_atom": 64, "band_gap_eV": 0.17, "magnetic_order": "ferromagnetic"}, "notes_on_the_results": {"notes": ["The valence top is in the minority spin, and the conduction bottom in the other.", "At their nearest, the two edges' k-points lie 0.19 Å⁻¹ apart."]}, "run_times": {"this_property": ["HSE06 single point with band energies, 3 runs (10 atoms, 4×4×4 k-mesh, spin-polarised): from 28 s (bands at 7 k-points) to 35 s (bands at 3 k-points) on 16 vCPUs (AMD EPYC), summing to 98 s.", "PBEsol+U single point, 6 runs (10 atoms, 3×3×3 k-mesh, spin-polarised): 4 to 9 s each on 4 vCPUs (AMD EPYC), summing to 41 s.", "PBEsol+U search for the lowest filling of the orbitals (10 atoms, 3×3×3 k-mesh, spin-polarised, light settings): 4 s on 4 vCPUs (AMD EPYC).", "Together these used 29 vCPU-minutes."]}}